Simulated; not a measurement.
{"formula": "Cs2Ag2TiS4", "space_group": "P4_2/mcm", "property": "an insulator's quasiparticle gap, as photoemission measures it", "method": {"name": "G₀W₀, starting from the crystal as relaxed in r²SCAN+rVV10", "program": "dft", "settings": {"start": "HSE06"}, "as_run": ["G₀W₀ from HSE06, by the DFT code, on the structure that r²SCAN+rVV10 relaxed in the DFT code, with the screening's full dependence on frequency and without spin–orbit coupling or phonons."], "by_quantity": ["band gap, least direct gap: G₀W₀ from HSE06"], "in_general": "One step of many-body perturbation theory corrects a starting functional's band edges for screened exchange and correlation. Excitons, phonons and spin–orbit coupling, which usually lower absorption edges, are left out. Started from r²SCAN it averaged 0.1 eV above 24 simple solids' measured gaps, and started from HSE06 0.3, scattering by 0.2. Those tests extrapolated the basis, where this calculation takes the DFT code's correction for it, and their errors needn't hold where compact d or f levels form a band edge. The DFT code calculates the quasiparticle levels. Our own scripts extrapolate them in k-points, apply the DFT code's correction for the incomplete basis, interpolate the corrections onto the crystal's denser bands, and for heavy atoms may estimate spin–orbit coupling from its effect in r²SCAN."}, "notes": ["G₀W₀ from HSE06, by the DFT code, on the structure that r²SCAN+rVV10 relaxed in the DFT code, with the screening's full dependence on frequency and without spin–orbit coupling or phonons."], "caution": "Some of these results are doubtful; see the notes after them.", "values": {"band_gap_by_G₀W₀_from_HSE06_in_eV": 3.12, "least_direct_gap_by_G₀W₀_from_HSE06_in_eV": 3.5, "excess_of_the_least_direct_gap_over_the_band_gap_by_G₀W₀_from_HSE06_in_eV": 0.37}, "structure": {"cell": {"a": 6.005, "c": 13.597}, "sites": [["Cs", "4i", 0.2714, 0.2714, 0], ["Ag", "4e", 0, 0.5, 0.25], ["Ti", "2b", 0, 0, 0.25], ["S", "8o", 0.2158, 0.2158, 0.3513]], "relaxed_in": "r²SCAN+rVV10", "starting_structure": "a measured one from the Crystallography Open Database"}, "notes_on_the_results": {"notes": ["Band gap by G₀W₀: 3.12 eV, indirect, from M to Γ. The least direct gap is 3.50 eV, at M.", "In HSE06, G₀W₀'s two edge states lie 2.39 eV apart. The quasiparticles' weights Z are 0.79 at the top and 0.79 at the bottom.", "Convergence: 18 k-points, with the screening and the empty bands cut off at 100 eV, give an unconverged 2.97 eV between the final edge states. Extrapolating the mesh, from 4 and 18 points, changes that by 0.00 eV. The DFT code's own correction for the incomplete basis, taken from two further runs on that finer mesh, one without it and one with it and with the program's own choice of bands and screening cutoff, changes those states' separation by +0.16 eV. An edge lies between the mesh's points, where the correction is interpolated. The numerical error is about ±0.26 eV, mostly from the basis. That error's share from the basis isn't measured for this crystal, but is taken as 40% of the correction, and at least 0.25 eV.", "The compact d levels of Ag and Ti converge very slowly with the basis in GW, so where they form a band edge, the gap rests on the DFT code's correction for that basis, and may be off by a few tenths of an eV. But its accuracy isn't established for Ti, where the error may be larger. Spin–orbit coupling changes r²SCAN's gap by under 0.02 eV."], "on_the_method": {"caveats": ["The compact d levels of Ag and Ti converge very slowly with the basis in GW, so where they form a band edge, the gap rests on the DFT code's correction for that basis, and may be off by a few tenths of an eV. But its accuracy isn't established for Ti, where the error may be larger.", "An edge lies between the mesh's points, where the correction is interpolated. The numerical error is about ±0.26 eV, mostly from the basis. That error's share from the basis isn't measured for this crystal, but is taken as 40% of the correction, and at least 0.25 eV."], "uncertainty_of_the_calculation": {"band gap": "0.26 eV"}}}, "run_times": {"this_calculation": ["G₀W₀@HSE06 quasiparticle energies with their ground state (18 atoms, 4 k-points, 1,205 bands, 100 eV screening cutoff): 68 s on 4 vCPUs (AMD EPYC).", "G₀W₀@HSE06 quasiparticle energies with their ground state (18 atoms, 18 k-points, 1,205 bands, 100 eV screening cutoff): 1.9 min on 16 vCPUs (Intel Xeon).", "G₀W₀@HSE06 quasiparticle energies without the basis correction, with their ground state (18 atoms, 18 k-points, 1,205 bands, 100 eV screening cutoff): 2.4 min on 16 vCPUs (Intel Xeon).", "G₀W₀@HSE06 quasiparticle energies with the basis correction, with their ground state (18 atoms, 18 k-points, 693 bands, 100 eV screening cutoff): 2.1 min on 16 vCPUs (Intel Xeon).", "r²SCAN+rVV10 single point with band energies (18 atoms, 18 k-points, bands at 4 k-points): 7 s on 4 vCPUs (AMD EPYC).", "r²SCAN single point, 2 runs (18 atoms): 7 s (18 k-points) and 11 s (72 k-points) on 4 vCPUs (AMD EPYC).", "r²SCAN single point with band energies (18 atoms, 18 k-points, bands at 30 k-points): 36 s on 16 vCPUs (Intel Xeon).", "r²SCAN single point with band energies (18 atoms, 18 k-points, bands at 11 k-points): 7 s on 4 vCPUs (AMD EPYC).", "r²SCAN+SOC single point with band energies (18 atoms, 18 k-points, with a search for the band edges over many further k-points): 84 s on 16 vCPUs (Intel Xeon).", "Together these used 2.4 vCPU-hours."]}}